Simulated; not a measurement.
{"formula": "C14H8S2", "space_group": "P2_1/c", "property": "band gap under pressure", "method": {"name": "r²SCAN+rVV10, from cells of slightly less and more volume with the shape and atoms relaxed, at 0 K", "program": "dft", "known_error": "In our tests of r²SCAN on nine mostly stiff crystals without moments, the gap's dE/d ln V was on average 1.0 eV from the measured one and its dE/dP 7 meV per GPa, though a soft crystal's error per GPa can be many times that."}, "notes": ["Its molecules, chains or layers are only weakly bound to one another, so the modulus, and any slope per GPa, is rough.", "The remaining notes are on the crystal's structure and ground state.", "In a crystal of molecules, the gap in r²SCAN+rVV10 was typically 35 to 45% narrower than by G₀W₀ in our tests."], "caution": "Some of these results are doubtful; see the notes after them.", "structure": {"cell": {"a": 11.681, "b": 5.837, "c": 7.829, "beta": 105.75}, "sites": [["C", "4e", 0.0254, 0.0958, 0.4734], ["C", "4e", 0.152, 0.0905, 0.5186], ["C", "4e", 0.1943, 0.6153, 0.1106], ["C", "4e", 0.234, 0.2464, 0.4839], ["C", "4e", 0.3154, 0.6642, 0.1686], ["C", "4e", 0.3542, 0.1961, 0.54], ["C", "4e", 0.3947, 0.5073, 0.132], ["H", "4e", 0.2032, 0.0958, 0.9134], ["H", "4e", 0.3459, 0.6784, 0.7401], ["H", "4e", 0.4177, 0.1844, 0.0114], ["H", "4e", 0.4892, 0.5444, 0.1742], ["S", "4e", 0.0802, 0.7098, 0.639]], "relaxed_in": "r²SCAN+rVV10", "starting_structure": "a measured one from the Crystallography Open Database"}, "values": {"gap_slope_with_pressure_meV_per_GPa": -93.2, "gap_slope_with_log_volume_eV": 1.11, "least_direct_gap_slope_with_log_volume_eV": 0.49, "hydrostatic_bulk_modulus_GPa": 11.9}, "ground_state": {"method": "r²SCAN+rVV10", "program": "dft", "energy_above_hull_meV_per_atom": 160, "band_gap_eV": 2.78, "magnetic_order": "none"}, "notes_on_the_results": {"notes": ["With 2% less and more volume (steps of 0.02 in ln V), and the shape and atoms relaxed, the pressure changes by +0.26 and −0.22 GPa, which is a bulk modulus of 11.9 GPa. Each 1% of volume changes a by 0.20%, b by 0.26% and c by 0.55%, and the angles too.", "The r²SCAN+rVV10 gap changes by −26 meV when squeezed and by +19 meV when stretched, so dE/d ln V is 1.11 eV and dE/dP is −93.2 meV per GPa.", "The least direct gap changes by −10 meV when squeezed and by +10 meV when stretched, so its dE/d ln V is 0.49 eV and its dE/dP is −41.2 meV per GPa.", "A slope of under 1 eV in the volume is within the method's error, so even its sign is unsure."]}, "run_times": {"this_property": ["r²SCAN+rVV10 relaxation in a fixed cell, 9 runs (48 atoms, 80 k-points): from 15 s (2 steps) to 38 s (3 steps) on 16 vCPUs, summing to 3.8 min.", "r²SCAN+rVV10 single point with band energies, 3 runs (48 atoms, 18 k-points, bands at 32 k-points): 10 to 14 s each on 16 vCPUs, summing to 38 s.", "Together these used 70 vCPU-minutes."]}}